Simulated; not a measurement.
{"material": "amorphous SiO₂/largely crystalline HfO₂ with an oxide layer of Sn", "family": "dipole layers between amorphous silica and largely crystalline hafnia", "design": {"dopant": "Sn", "codopant": null, "share": 50}, "added_cations_1e14_per_cm2": {"Sn": 7.26}, "method": "Learned potentials made this structure. NEP89 quenched the two films, and PET-MAD relaxed them, and then, with every mass set to 25 u, melted the middle of the stack at 5000 K, held it at 3200 K for 4.5 ps, cooled it to 1400 K in 9 ps and then to 100 K, and relaxed it. r²SCAN at 500 eV (PAW, Γ point, dipole correction) then relaxed it for up to 12 steps, towards 0.12 eV/Å. Atoms tagged 0 stayed where the potentials put them, and those tagged 2 moved as one body. The undoped stacks' and crystalline oxides' values were calculated beforehand in the DFT code, with the same PAW files. A threshold shift is the vacuum step of a blank, which is the same stack with a layer of HfO₂, less this stack's.", "check_against_measurements": "This method missed its check: for six elements, differences between mean shifts were 0.32 V off, where 0.25 was allowed and predicting no change gives 0.44. That supports a large change's direction, and not its size. The other quantities are unchecked. No measured shift was compared for Sn.", "limits": "There is no silicon channel, gate metal or fixed charge, and the layer was put at the interface by hand. The potentials have no explicit long-range electrostatics. PET-MAD's energies favour large dipoles more than r²SCAN's do, so it probably exaggerates differences between layers. The slab's free faces can set its gap. The melt's height is fixed by an assumed volume for each oxide, which the added thickness mostly repeats.", "note": "This is one small glass. Its step scatters from glass to glass by 0.6 to 1.2 V, depending on the layer, so only the mean of many is a prediction. A state's shares are as the DFT code divides it among the atoms, and another division would give other shares.", "zero_of_the_shifts": "The blank only adds HfO₂ to HfO₂, which should shift nothing, yet its vacuum step lies 0.26 ± 0.05 V from that of the stack with no layer, for an unknown cause. So the zero of these shifts is unsure by about that much, and those from the blank were mostly more negative than the measured ones. This layer's mean shift is negative from the blank and positive from the stack with no layer, so the calculation doesn't show which way it moves a threshold.", "threshold_shift_of_all_cells_V": {"mean": -0.005, "standard_error": 0.066, "cells": 121, "mean_from_the_stack_with_no_layer": 0.246}, "r2SCAN": {"vacuum_step_hafnia_less_silica_eV": -0.03, "slab_gap_eV": 1.756, "highest_filled_state_shares": {"O": 0.96, "Si": 0.0, "Hf": 0.04, "Sn": 0.0}, "lowest_empty_state_shares": {"O": 0.59, "Si": 0.02, "Hf": 0.03, "Sn": 0.35}, "threshold_shift_V": -1.141, "largest_force_left_eV_per_angstrom": 0.102, "dopants": {"Sn": {"effective_coordination_number": 4.84, "oxygen_bond_angstrom": 2.024, "share_of_its_oxygens_on_Si": 0.36, "share_of_its_oxygens_on_Hf": 0.46}}, "Si_O_Si_bridges": 43, "oxygens_on_one_Si": 10, "O_O_bonds": 0}, "structure_from_the_learned_potentials": {"cell_angstrom": [10.5, 10.5, 29.0], "elements": "O O O O O Si Si O O O O O O O Si O O Si O O O Si Si Si Si O O Si O O O Si O Si O O O O O O O Si O O O Si O Si O O Si Si O O Si O Si O O Si Si O O O Si O Si O O Si O Si Hf Hf Hf Hf Hf O O O O Hf O O Hf O Hf Hf Hf O O O O Hf O Hf O O O O O O O O O O O O O O O Hf Hf O Hf O Hf O O O Hf O Hf O O O O Hf O Hf O Hf Hf Hf O O O O O O O O O Hf O Sn Sn Sn O O O Sn O O Sn O Sn Sn O O O O O O O O Sn O", "tags": "111011110011111000011110100010110000011011011000010000010010110001100001212121212122212122111222111222212211211212212212111122111111212212212211111111111111111111111111", "positions_angstrom": [[1.323, 9.246, 12.704], [3.923, 8.394, 12.449], [2.263, 4.711, 9.859], [6.349, 4.383, 5.606], [6.991, 8.896, 9.204], [2.466, 8.558, 11.758], [1.959, 5.433, 11.273], [5.965, 3.025, 12.684], [3.03, 7.819, 5.958], [0.044, 4.913, 8.337], [9.959, 0.345, 9.794], [7.932, 1.547, 14.345], [8.237, 9.758, 11.407], [5.425, 5.519, 11.24], [0.611, 0.075, 13.303], [4.617, 9.996, 6.127], [5.6, 1.878, 5.612], [1.66, 4.864, 8.393], [2.139, 3.711, 7.361], [1.976, 7.06, 11.286], [8.119, 5.12, 10.649], [6.07, 1.807, 11.514], [2.651, 9.823, 8.916], [7.954, 4.515, 5.87], [6.777, 6.003, 10.581], [3.749, 8.804, 8.307], [10.024, 2.492, 7.292], [2.183, 3.877, 5.74], [5.155, 2.312, 10.218], [4.959, 3.397, 7.686], [10.365, 10.17, 14.715], [9.361, 4.225, 11.13], [3.728, 3.622, 5.31], [8.817, 10.15, 6.006], [9.662, 0.844, 5.275], [1.021, 2.878, 5.144], [1.15, 9.013, 8.305], [7.684, 1.665, 11.101], [6.45, 6.378, 9.055], [2.187, 6.271, 7.798], [0.347, 4.971, 11.571], [1.86, 2.359, 14.766], [5.723, 0.973, 8.085], [9.492, 8.301, 9.66], [2.539, 9.587, 10.498], [6.803, 7.678, 8.157], [1.872, 5.429, 5.331], [10.202, 9.527, 8.789], [5.679, 7.827, 6.988], [3.228, 0.932, 8.706], [5.149, 3.364, 6.058], [10.038, 2.383, 5.664], [9.385, 9.998, 7.508], [8.171, 4.303, 7.486], [5.798, 0.552, 6.503], [1.248, 3.808, 14.379], [9.48, 3.697, 8.234], [8.848, 3.365, 5.124], [10.034, 0.824, 12.334], [4.233, 8.568, 6.793], [8.06, 8.57, 10.395], [9.503, 3.229, 9.833], [7.244, 10.468, 6.123], [8.555, 5.945, 5.354], [9.135, 7.288, 6.073], [1.714, 1.203, 13.641], [4.636, 1.977, 8.702], [8.223, 7.359, 7.432], [0.26, 7.228, 6.251], [1.817, 6.752, 6.286], [8.934, 8.699, 5.272], [8.998, 0.644, 11.104], [0.92, 1.305, 23.44], [9.143, 1.272, 19.127], [3.515, 3.055, 22.355], [0.665, 0.034, 16.842], [8.763, 6.555, 22.331], [8.969, 3.069, 17.645], [2.398, 4.804, 22.059], [7.158, 1.338, 18.677], [7.643, 4.806, 22.047], [0.185, 4.015, 16.79], [4.886, 3.059, 23.828], [7.328, 10.049, 23.865], [6.18, 1.303, 23.451], [6.243, 9.676, 19.818], [3.516, 6.557, 22.352], [6.915, 3.223, 17.944], [8.761, 10.055, 22.331], [2.072, 3.052, 23.876], [6.475, 10.191, 16.185], [5.104, 4.679, 17.86], [6.221, 7.078, 19.731], [6.18, 4.805, 23.448], [10.13, 3.054, 23.807], [0.924, 4.802, 23.442], [7.181, 9.286, 13.608], [2.603, 0.48, 17.344], [0.6, 0.964, 18.665], [4.925, 1.311, 21.869], [4.925, 8.305, 21.868], [7.329, 6.555, 23.862], [2.071, 6.555, 23.868], [3.768, 10.187, 20.165], [7.644, 8.304, 22.044], [10.172, 1.308, 21.85], [4.747, 1.778, 17.827], [5.948, 3.157, 19.886], [10.173, 8.309, 21.852], [9.373, 6.681, 13.173], [8.86, 2.919, 20.271], [6.182, 8.302, 23.446], [9.869, 7.243, 16.699], [7.328, 3.056, 23.864], [0.924, 8.306, 23.439], [3.823, 6.528, 20.165], [3.513, 10.058, 22.351], [4.884, 10.058, 23.823], [7.983, 7.858, 17.825], [2.07, 10.056, 23.872], [8.299, 10.403, 15.197], [8.928, 6.644, 20.263], [2.226, 2.332, 18.623], [9.142, 0.251, 17.035], [10.131, 6.556, 23.806], [4.884, 6.556, 23.828], [3.423, 2.654, 20.11], [4.61, 8.403, 19.736], [10.011, 5.668, 17.902], [5.455, 5.175, 19.787], [5.802, 7.542, 14.837], [9.416, 4.746, 19.618], [8.761, 3.056, 22.332], [5.344, 1.213, 19.818], [2.397, 1.307, 22.057], [10.172, 4.803, 21.854], [2.425, 3.799, 17.175], [2.399, 8.309, 22.058], [4.923, 4.81, 21.869], [8.866, 10.038, 20.132], [10.128, 10.061, 23.805], [7.644, 1.304, 22.053], [7.482, 4.89, 18.939], [7.845, 8.321, 19.783], [9.069, 3.694, 12.642], [7.496, 3.447, 14.241], [5.188, 9.535, 13.452], [10.286, 5.054, 13.828], [0.646, 3.612, 18.862], [6.824, 5.306, 13.618], [4.751, 8.737, 17.615], [4.436, 0.171, 16.648], [3.964, 10.026, 14.872], [3.447, 2.351, 15.139], [4.834, 4.817, 12.97], [8.418, 8.063, 15.451], [4.232, 3.873, 16.234], [7.572, 7.241, 13.74], [0.818, 2.018, 16.022], [5.411, 0.472, 12.099], [0.64, 8.578, 17.162], [9.076, 4.224, 15.248], [0.409, 5.943, 15.578], [4.207, 5.153, 14.768], [7.329, 7.406, 11.335], [6.272, 3.303, 15.916], [6.438, 8.207, 16.597], [2.937, 4.797, 12.344]]}, "structure_after_r2SCAN": {"cell_angstrom": [10.5, 10.5, 29.0], "elements": "O O O O O Si Si O O O O O O O Si O O Si O O O Si Si Si Si O O Si O O O Si O Si O O O O O O O Si O O O Si O Si O O Si Si O O Si O Si O O Si Si O O O Si O Si O O Si O Si Hf Hf Hf Hf Hf O O O O Hf O O Hf O Hf Hf Hf O O O O Hf O Hf O O O O O O O O O O O O O O O Hf Hf O Hf O Hf O O O Hf O Hf O O O O Hf O Hf O Hf Hf Hf O O O O O O O O O Hf O Sn Sn Sn O O O Sn O O Sn O Sn Sn O O O O O O O O Sn O", "tags": "111011110011111000011110100010110000011011011000010000010010110001100001212121212122212122111222111222212211211212212212111122111111212212212211111111111111111111111111", "positions_angstrom": [[1.201, 9.226, 12.623], [3.818, 8.34, 12.4], [2.24, 4.692, 9.859], [6.349, 4.383, 5.606], [6.994, 8.897, 9.196], [2.369, 8.541, 11.711], [1.876, 5.437, 11.25], [5.876, 2.992, 12.636], [3.03, 7.819, 5.958], [0.044, 4.913, 8.337], [9.929, 0.343, 9.777], [7.793, 1.458, 14.246], [8.228, 9.741, 11.4], [5.359, 5.57, 11.242], [0.509, 0.057, 13.248], [4.617, 9.996, 6.127], [5.6, 1.878, 5.612], [1.66, 4.864, 8.393], [2.139, 3.711, 7.361], [1.859, 7.064, 11.207], [8.032, 5.059, 10.617], [6.001, 1.79, 11.468], [2.642, 9.824, 8.901], [7.954, 4.515, 5.87], [6.726, 5.99, 10.562], [3.749, 8.804, 8.307], [10.024, 2.492, 7.292], [2.183, 3.877, 5.74], [5.09, 2.325, 10.189], [4.959, 3.397, 7.686], [10.238, 10.128, 14.632], [9.297, 4.201, 11.114], [3.728, 3.622, 5.31], [8.817, 10.15, 6.006], [9.662, 0.844, 5.275], [1.021, 2.878, 5.144], [1.15, 9.013, 8.305], [7.61, 1.642, 11.035], [6.422, 6.375, 9.034], [2.187, 6.271, 7.798], [0.273, 4.959, 11.53], [1.74, 2.316, 14.715], [5.723, 0.973, 8.085], [9.493, 8.295, 9.652], [2.511, 9.6, 10.478], [6.803, 7.678, 8.157], [1.872, 5.429, 5.331], [10.202, 9.527, 8.789], [5.679, 7.827, 6.988], [3.208, 0.93, 8.657], [5.149, 3.364, 6.058], [10.038, 2.383, 5.664], [9.385, 9.998, 7.508], [8.171, 4.303, 7.486], [5.798, 0.552, 6.503], [1.151, 3.763, 14.297], [9.48, 3.697, 8.234], [8.848, 3.365, 5.124], [9.968, 0.865, 12.29], [4.233, 8.568, 6.793], [8.059, 8.553, 10.39], [9.472, 3.212, 9.814], [7.244, 10.468, 6.123], [8.555, 5.945, 5.354], [9.135, 7.288, 6.073], [1.632, 1.153, 13.594], [4.611, 1.973, 8.677], [8.223, 7.359, 7.432], [0.26, 7.228, 6.251], [1.817, 6.752, 6.286], [8.934, 8.699, 5.272], [8.941, 0.647, 11.069], [0.699, 1.192, 23.334], [8.991, 1.164, 19.084], [3.293, 2.942, 22.249], [0.527, -0.034, 16.782], [8.542, 6.442, 22.226], [8.817, 2.983, 17.572], [2.177, 4.69, 21.953], [7.014, 1.229, 18.613], [7.422, 4.693, 21.941], [0.033, 3.938, 16.754], [4.664, 2.946, 23.722], [7.106, 9.936, 23.759], [5.958, 1.19, 23.345], [6.029, 9.567, 19.714], [3.294, 6.444, 22.246], [6.758, 3.114, 17.889], [8.54, 9.942, 22.225], [1.85, 2.939, 23.77], [6.331, 10.098, 16.095], [4.941, 4.578, 17.788], [6.004, 6.984, 19.568], [5.959, 4.692, 23.342], [9.908, 2.941, 23.701], [0.703, 4.689, 23.336], [7.051, 9.198, 13.511], [2.463, 0.401, 17.219], [0.453, 0.867, 18.598], [4.703, 1.198, 21.763], [4.704, 8.192, 21.762], [7.107, 6.442, 23.756], [1.849, 6.442, 23.762], [3.564, 10.088, 20.042], [7.423, 8.191, 21.938], [9.951, 1.195, 21.744], [4.606, 1.695, 17.74], [5.77, 3.044, 19.793], [9.951, 8.196, 21.746], [9.262, 6.6, 13.102], [8.661, 2.828, 20.168], [5.96, 8.189, 23.34], [9.74, 7.186, 16.662], [7.107, 2.943, 23.758], [0.702, 8.193, 23.333], [3.622, 6.411, 20.058], [3.292, 9.945, 22.245], [4.663, 9.945, 23.717], [7.833, 7.772, 17.732], [1.848, 9.942, 23.766], [8.18, 10.328, 15.146], [8.71, 6.543, 20.166], [2.062, 2.251, 18.548], [8.996, 0.173, 16.959], [9.91, 6.443, 23.7], [4.663, 6.443, 23.722], [3.232, 2.589, 20.028], [4.379, 8.288, 19.633], [9.845, 5.592, 17.832], [5.27, 5.064, 19.715], [5.709, 7.436, 14.791], [9.228, 4.658, 19.538], [8.54, 2.942, 22.226], [5.189, 1.087, 19.744], [2.175, 1.194, 21.951], [9.951, 4.69, 21.748], [2.27, 3.727, 17.1], [2.178, 8.195, 21.952], [4.701, 4.696, 21.763], [8.668, 9.919, 20.029], [9.907, 9.948, 23.699], [7.422, 1.191, 21.947], [7.3, 4.79, 18.857], [7.631, 8.212, 19.704], [8.995, 3.648, 12.607], [7.393, 3.368, 14.211], [5.087, 9.509, 13.359], [10.182, 5.003, 13.802], [0.485, 3.522, 18.794], [6.745, 5.244, 13.592], [4.57, 8.661, 17.497], [4.301, 0.096, 16.561], [3.865, 10.029, 14.753], [3.328, 2.296, 15.08], [4.763, 4.792, 12.948], [8.344, 8.028, 15.369], [4.09, 3.796, 16.18], [7.483, 7.182, 13.7], [0.675, 1.956, 15.944], [5.342, 0.442, 12.014], [0.53, 8.512, 17.076], [8.958, 4.16, 15.2], [0.275, 5.918, 15.515], [4.112, 5.1, 14.738], [7.319, 7.378, 11.296], [6.141, 3.223, 15.841], [6.277, 8.127, 16.543], [2.864, 4.846, 12.336]]}, "run_times": ["melt and quench of 2 cells with the learned potential PET-MAD, 64 runs (168 atoms): 2,210 to 6,397 s each on 4 vCPUs (AMD EPYC, Intel Xeon).", "r²SCAN relaxation, 126 runs (168 atoms): 108 to 1,826 s each on 16 vCPUs (AMD EPYC, Intel Xeon).", "HSE06 single point, 4 runs (168 atoms): 455 to 894 s each on 16 vCPUs (AMD EPYC, Intel Xeon)."]}